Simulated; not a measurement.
{"formula": "BaLaAuTe3", "space_group": "Pnma", "property": "effective masses", "method": {"name": "r²SCAN+rVV10 without spin–orbit coupling or phonons, as the bare bands' conductivity masses, averaged over each edge's carriers at 300 K", "program": "The DFT code and BoltzTraP2 26.3.1", "known_error": "In our tests against HSE06 with spin–orbit coupling, r²SCAN's mean masses were 8% off for the electrons of 12 semiconductors and 13% off for the holes of nine, which were mostly too light."}, "notes": ["A carrier's mass is the harmonic mean over directions.", "The distance to the next band is the least at one k-point, among the states within 0.1 eV of the edge.", "Spin–orbit coupling on its heavy atoms can change the masses markedly.", "Coordinates of k are in the reciprocal axes of the conventional cell.", "The remaining notes are on the crystal's structure and ground state.", "Without spin–orbit coupling, a narrow gap in r²SCAN+rVV10 of a compound of Sb, Te, Hg or Tl can be too wide as well as too narrow.", "With spin–orbit coupling a gap in r²SCAN+rVV10 is usually too narrow, so it needn't be nearer the real one than the gap without."], "caution": "Some of these results are doubtful; see the notes after them.", "structure": {"cell": {"a": 11.786, "b": 4.556, "c": 15.02}, "sites": [["Ba", "4c", 0.2368, 0.25, 0.0039], ["La", "4c", 0.4883, 0.25, 0.2468], ["Au", "4c", 0.2531, 0.25, 0.717], ["Te", "4c", 0.0709, 0.25, 0.6019], ["Te", "4c", 0.2403, 0.25, 0.3301], ["Te", "4c", 0.4474, 0.25, 0.609]], "relaxed_in": "r²SCAN+rVV10", "starting_structure": "a calculated one from the Open Quantum Materials Database"}, "values": {"electron_mass_mₑ": 0.78, "electron_masses_by_direction_mₑ": {"along b": 0.43, "along a": 1.1, "along c": 1.5}, "electron_density_of_states_mass_mₑ": 1.1, "effective_density_of_conduction_states_at_300_K_per_cm3": 3e+19, "conduction_bottom_at": "Γ", "distance_to_the_next_conduction_band_eV": 0.0, "hole_mass_mₑ": 0.48, "hole_masses_by_direction_mₑ": {"along b": 0.24, "along c": 0.92, "along a": 0.96}, "hole_density_of_states_mass_mₑ": 0.55, "effective_density_of_valence_states_at_300_K_per_cm3": 1e+19, "valence_top_at": "Γ", "distance_to_the_next_valence_band_eV": 0.05}, "ground_state": {"method": "r²SCAN+rVV10", "program": "dft", "energy_above_hull_meV_per_atom": 0, "magnetic_order": "none"}, "notes_on_the_results": {"notes": ["With spin–orbit coupling the conduction bottom is at a point near k = (0, 0, 0.17), so the electrons' masses may differ from these.", "The remaining notes are on the crystal's structure and ground state.", "The ground state's band edges weren't searched for again with spin–orbit coupling, so its gap with that may be too wide."]}, "run_times": {"this_property": ["r²SCAN+rVV10 single point with band energies, 6 runs (24 atoms, 12 k-points): from 25 s (bands at 22 k-points) to 5.8 min (bands at 320 k-points) on 16 vCPUs (Intel Xeon), summing to 19 min.", "r²SCAN+rVV10 single point with band energies (24 atoms, 12 k-points, bands at 1 k-point): 42 s on 4 vCPUs (Intel Xeon).", "BoltzTraP2, band interpolation and Boltzmann transport (24 atoms, 9 bands, 421 irreducible k-points): 7 s on 4 vCPUs (AMD EPYC).", "Together these used 5.2 vCPU-hours."]}}